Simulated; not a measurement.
{"film": "amorphous In₂O₃", "defect": "an oxygen vacancy", "method": "Plane-wave PAW DFT in VASP 6.6.1, with the potentials In_d, Ga_d_GW, Zn, O and H, at 450 eV, in a periodic amorphous cell of about 72 metal atoms, made self-consistent at the one k-point (¼, ¼, ¼). Each run begins with a rough one in PBEsol, which in a charged cell gives a BRMIX warning, as it starts from neutral atoms. Every run is a single point at a structure that r²SCAN relaxed in our DFT code, in a cell that a learned potential had quenched. A defect's structure is a minimum from a search about one site. It needn't be the lowest there, nor its charge the stable one. The cell has one defect for about 100 O, and a uniform background cancels any charge. Its O are matched to the perfect film's by the least movement, which also names any vacant site, and a distance from the defect is from the nearest of that site and its H. r²SCAN and LAK are meta-GGAs, and HSE06 is a screened hybrid. A shift is a core electron's binding energy, as XPS sees it, less its element's mean in the perfect cell. An initial-state shift has no hole, and is that of the depth of r²SCAN's 1s level, for the metals too. A shift with the hole comes from the cost in total energy of taking an electron from one atom's O 1s, In 3d, Ga 2p or Zn 2p shell and out of the cell, while the valence electrons relax, without spin, and the atoms and the other core electrons are held. That cost less the 1s level's depth is set against its mean over eight O, or two atoms of that metal, drawn at random from the perfect cell, and the difference is added to the initial-state shift. A defect's cell is aligned with the perfect one on the levels of the half of the atoms that lie furthest from the defect. The atoms described are any hydroxyl's O, the nearest metal to any H on metal and, where electrons are trapped, the nearby metal or pair of metals whose spheres gain most s electrons in r²SCAN. Beside an H, those must also match the metals that hold the electrons in our DFT code. If that leaves no O or no metal, the most changed one is added, which is that within 4 Å whose 1s level the defect moves most, up or down. In, Ga and Zn count as bonded to O within 2.65, 2.35 and 2.5 Å, and to H within 2.45, 2.2 and 2.25, and H to O within 1.3.", "film's_making": "The film is modelled by 7 cubic, periodic and stoichiometric cells of 180 atoms, with no surface and no hydrogen of their own. A learned potential cooled each from a melt, at 30 K/ps from 1,900 to 700 K, at no pressure. Most compositions were cooled more slowly, but those like this one then tend to crystallise. 5 more of this film's cells were dropped for beginning to crystallise. r²SCAN relaxed the cells to zero pressure, though a cube keeps a shear stress of about 1 GPa, and aged them: it put a vacancy (neutral, and +2) or a proton at each O, or a hydride beside each metal atom, relaxed, undid that and relaxed again, and kept any form that was over 0.04 eV lower with no O–O or metal–metal bond. A wider search can still find lower ones. A sputtered or ALD film isn't made so, and its structure may differ.", "known_errors": "An initial-state shift can have the wrong sign beside a defect: in our first 450 or so defects, r²SCAN's hole added 0.4 to 1.0 eV at a hydroxyl, and took 0.3 to 1.0 eV from a metal with trapped electrons, 0.2 ± 0.1 from a hydride's metal and 0.1 ± 0.2 from an O beside a vacancy. Beside a charged defect that was alone, with no free carriers, the shifts would be roughly 0.2 eV higher for each positive charge and lower for each negative one, which can be 100% of them, and that isn't added. The few drawn atoms leave the zero of the shifts with a hole unsure by about 0.04 eV, or 8% of a shift of 0.5 eV. In five defects' cells, a cutoff of 600 eV or four k-points moved r²SCAN's shifts by at most 0.01 eV, or 2% of their mean size. Between gases, such shifts were within about 5% of those of PySCF with all electrons, though each metal had only two or three gases. No larger cell was tried, and no second code has repeated a film.", "lab_check": "Against hydroxyls' measured O 1s shifts in eight crystalline hydroxides and oxyhydroxides, r²SCAN's were 14% (0.16 eV) off on average, mostly too small, which passes our bar of 25%. LAK's and HSE06's were 12% off. In amorphous InGaZnO₄, ZnGa₂O₄ and ZnAl₂O₄, seven separations of O 1s from a metal's line, less the same in that metal's own oxide, were 92% (0.23 eV) off in r²SCAN, which misses that bar, though the sources themselves scatter by 0.1 to 0.3 eV. The shifts of metal–metal bonds in GaSe and InSe had the right sign and were 33% too small, but are too few for a test. No shift at a vacancy or a hydride was checked.", "series": "XPS shifts: oxygen vacancies in amorphous In₂O₃", "cell": {"name": "cell 6, site 176", "atoms_with_no_defect": "In72 O108", "side_Å": 13.45, "film's_density_g/cm³": 6.77}, "charge": "+2", "metals_about_the_vacant_site_in_the_perfect_film": "In4", "atoms_within_4_Å_of_the_defect_or_described_below,_by_their_numbers_in_this_cell,_xyz_in_Å": "the vacant site: 0.00 0.00 0.00; O 125: -1.03 1.13 0.82; In 48: -0.49 -0.61 2.00; O 101: 0.70 0.51 -2.13; In 42: -0.22 2.07 -1.03; In 60: 2.10 -0.81 -1.23; In 23: -1.00 -0.86 -2.33; O 153: 0.51 -2.16 -1.66; O 97: 1.57 0.12 2.37; O 149: -2.04 0.86 -1.82; O 119: -0.28 -2.70 1.26; O 158: 1.19 2.91 0.26; O 98: -2.29 -2.10 -1.05; In 13: -3.18 0.95 -0.03; O 109: 3.30 0.47 -0.13; O 94: -2.90 -0.53 1.65; In 54: 2.67 1.82 1.37; O 113: 2.70 -2.24 0.53; In 67: -0.85 -3.59 -0.62; In 61: -1.97 2.12 2.66", "atoms": [{"line": "O 1s of atom 101", "is": "the most changed O within 4 Å", "neighbours_(and_how_many_O_each_metal_has)": "In at 2.11 Å (6 O), In at 2.13 Å (6 O), In at 2.20 Å (5 O), In at 2.35 Å (6 O)", "from_the_defect_Å": 2.3, "in_the_perfect_film": "In at 2.17 Å (5 O), In at 2.18 Å (6 O), In at 2.25 Å (6 O), In at 2.31 Å (7 O)", "moved_from_there_Å": 0.35, "initial-state_shift_in_r²SCAN_eV": 0.38, "of_which_the_change_from_the_perfect_film_eV": 0.66, "shift_with_the_hole_eV": {"r²SCAN": 0.34, "LAK": 0.35, "HSE06": 0.36}}, {"line": "In 3d of atom 13", "is": "the most changed metal within 4 Å", "neighbours": "O at 2.13, 2.13, 2.18, 2.26, 2.32 and 2.32 Å; nearest metal In at 3.17 Å", "from_the_defect_Å": 3.32, "in_the_perfect_film": "O at 2.13, 2.15, 2.19, 2.22, 2.22 and 2.23 Å; nearest metal In at 3.21 Å", "moved_from_there_Å": 0.09, "initial-state_shift_in_r²SCAN_eV": 0.45, "of_which_the_change_from_the_perfect_film_eV": 0.64, "shift_with_the_hole_eV": {"r²SCAN": 0.39, "LAK": 0.43, "HSE06": 0.39}}], "other_atoms_within_4_Å": {"columns": "the atom (and its neighbours), its distance from the defect in Å, its initial-state shift in r²SCAN, and the change in that from the perfect film, in eV", "rows": ["O 125 (In4) 1.73 0.12 0.42", "In 48 (6 O) 2.15 0.56 0.56", "In 42 (6 O, was 7 O) 2.32 -0.10 0.15", "In 60 (6 O) 2.57 0.27 0.48", "In 23 (5 O, was 6 O) 2.68 0.33 0.39", "O 153 (In4) 2.78 0.29 0.43", "O 97 (In4) 2.84 0.20 0.20", "O 149 (In4) 2.87 0.28 0.20", "O 119 (In4) 2.99 0.23 0.14", "O 158 (In4) 3.15 0.13 0.22", "O 98 (In4) 3.28 0.28 0.14", "O 109 (In3) 3.34 -0.09 0.04", "O 94 (In4) 3.38 0.26 0.29", "In 54 (6 O) 3.51 -0.40 -0.01", "O 113 (In4) 3.54 0.17 -0.01", "In 67 (6 O) 3.74 0.17 0.11", "In 61 (5 O, was 6 O) 3.93 -0.05 -0.10"]}, "initial-state_shifts_in_r²SCAN_of_the_cell's_107_O": {"mean_change_from_the_perfect_film_of_the_11_within_4_Å_eV": 0.25, "greatest_eV": {"here": 0.8, "at_the_same_sites_in_the_perfect_film": 0.74}, "number_over_+0.8_eV": {"here": 0, "at_the_same_sites_in_the_perfect_film": 0}}, "rough_addition_to_the_shifts_beside_the_defect_if_it_were_alone,_with_no_background_or_free_carriers,_as_a_point_charge_in_the_film's_calculated_static_permittivity_eV": 0.31, "mean_seconds_for_one_hole_on_16_vCPUs,_with_the_last_two_starting_from_r²SCAN's_orbitals": {"the start in PBEsol": 192, "r²SCAN": 304, "LAK": 430, "HSE06": 1855}, "run_times": ["r²SCAN ground state, with core levels and field gradients, in VASP, 2 runs (179 to 180 atoms): 550 to 749 s each on 16 vCPUs (AMD EPYC).", "single points with a core hole in r²SCAN, then LAK, then HSE06, in VASP, 2 runs (179 atoms): 2,269 to 3,294 s each on 16 vCPUs (AMD EPYC, Intel Xeon).", "LAK ground state, with core levels and field gradients, in VASP (179 atoms): 912 s on 16 vCPUs (Intel Xeon).", "HSE06 ground state, with core levels and field gradients, in VASP (179 atoms): 3,123 s on 16 vCPUs (AMD EPYC)."]}